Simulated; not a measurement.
{"formula": "Ta4Fe3", "space_group": "P6/mmm", "property": "plasma frequency and Fermi velocity", "method": {"name": "r²SCAN", "program": "The DFT code and BoltzTraP2 26.3.1", "known_error": "In our tests on 28 metals, its plasma frequencies missed the measured ones by 13% in the median and were mostly too high, most of all in the magnets Fe and FeSn, at 1.7 and 2.6 times the measured."}, "notes": ["BoltzTraP2 interpolated the bands from 400 irreducible k-points. The sums over the Fermi surface are at 300 K, without spin–orbit coupling. The plasma frequency is Drude's, unscreened. All electrons are taken to have one mean free path λ, which isn't calculated. Correlations that make electrons heavier are left out.", "These are the figures of the magnetic order that is given, and can change much with that order.", "The remaining notes are on the crystal's structure and ground state.", "r²SCAN puts the magnetic metals Cr, Fe and Co too low in energy beside many of their compounds, so one that has been made can seem unstable, most of all where that element is among its competing phases.", "r²SCAN can give a metal moments that are too large, or that the real one lacks, and can choose the wrong order."], "values": {"plasma_frequency_eV": 3.98, "rms_fermi_velocity_1e5_m_per_s": 3.6, "resistivity_times_mean_free_path_1e-16_ohm_m2": 12.0, "lowest_plasma_frequency_eV": 3.53, "highest_plasma_frequency_eV": 4.76, "resistivity_times_mean_free_path_along_best_axis_1e-16_ohm_m2": 8.44, "resistivity_times_mean_free_path_along_worst_axis_1e-16_ohm_m2": 15.3, "spin_polarisation_of_current_percent": 24}, "structure": {"cell": {"a": 4.879, "c": 5.085}, "sites": [["Ta", "2c", "1/3", "2/3", 0], ["Ta", "2e", 0, 0, 0.2481], ["Fe", "3g", 0.5, 0, 0.5]], "relaxed_in": "r²SCAN", "starting_structure": "a calculated one, made by putting other elements into a structure from the Materials Project or the Crystallography Open Database and relaxing it with the learned potential PET-OMat"}, "ground_state": {"method": "r²SCAN", "program": "dft", "energy_above_hull_meV_per_atom": 17, "magnetic_order": "ferromagnetic"}, "notes_on_the_results": {"notes": ["The plasma frequency is 3.53 eV in the ab plane and 4.76 along c, with a root mean square of 3.98.", "The resistivity times λ is 15.3 × 10⁻¹⁶ Ω m² in the ab plane and 8.44 along c, with a harmonic mean of 12.0.", "The mean plasma frequency is 3.14 eV for the majority spin and 2.45 eV for the minority spin, which add in squares. In these sums the two spins have 0.44 and 0.26 states per eV and atom, with root-mean-square velocities of 3.60 and 3.61 × 10⁵ m/s. With one relaxation time, the current's spin polarisation is 24%, in favour of the majority spin."]}, "run_times": {"this_property": ["r²SCAN single point with band energies, 5 runs (7 atoms, 10×10×10 k-mesh, spin-polarised): from 10 s (bands at 70 k-points) to 21 s (bands at 320 k-points) on 16 vCPUs (AMD EPYC), summing to 75 s.", "BoltzTraP2, band interpolation and Boltzmann transport, 3 runs (7 atoms): from 7 s (10 bands, 70 irreducible k-points) to 9 s (10 bands, 400 irreducible k-points) on 4 vCPUs (AMD EPYC), summing to 23 s.", "Together these used 22 vCPU-minutes."]}}